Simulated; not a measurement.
{"formula": "ZrB2", "space_group": "P6/mmm", "property": "relaxed structure and ground state", "method": {"name": "r²SCAN", "program": "dft", "in_general": "The crystal is relaxed with density functional theory in a plane-wave PAW code, using r²SCAN, a meta-GGA functional, with spin. DFT starts from a learned potential's guess (PET-MAD or PET-OMat) where that lies near the starting structure, and from the starting structure too where the guess goes far. A few collinear magnetic orders are tried wherever a moment survives, and the relaxation keeps the starting symmetry unless such an order lowers it. All this is at 0 K, for perfectly ordered crystals, without zero-point energy, spin–orbit coupling, a Hubbard U or long-range dispersion forces."}, "structure": {"cell": {"a": 3.168, "c": 3.551}, "sites": [["Zr", "1a", 0, 0, 0], ["B", "2d", "1/3", "2/3", 0.5]], "relaxed_in": "r²SCAN", "starting_structure": "a measured one from the Crystallography Open Database", "before_relaxation": {"space_group": "P6/mmm", "cell": {"a": 3.165, "c": 3.52}, "sites": [["Zr", "1a", 0, 0, 0], ["B", "2d", "1/3", "2/3", 0.5]]}}, "values": {"volume_Å3_per_atom": 10.28, "density_g_per_cm3": 6.07, "formation_energy_eV_per_atom": -1.063, "cohesive_energy_eV_per_atom": 7.09, "band_gap_eV": 0.0, "magnetic_order": "none"}, "measured": ["Measured at an unlisted temperature: a = 3.165 Å and c = 3.520 Å (Inorganic Materials (USSR) 8, 669, 1972; COD 1510856). The relaxed volume is 1.1% larger."], "notes_on_the_results": {"notes": ["Relaxed ZrB₂: space group P6/mmm, 3 atoms in the primitive cell, 10.28 Å³ per atom, 6.07 g/cm³", "Neighbours: Zr has 12 B at 2.55 Å and 8 Zr (6 at 3.17 and 2 at 3.55 Å). B has 3 B at 1.83 Å and 6 Zr at 2.55 Å.", "Formation energy: −1.063 eV per atom, from ω-Zr (space group P6/mmm, lower in r²SCAN than its usual form) and α-rhombohedral B (space group R-3m).", "Cohesive energy: 7.09 eV per atom, from free atoms. The elements' own are Zr 5.69, B 6.19. The calculated values leave out spin–orbit coupling.", "Magnetism: no moments. No lower state came from starting with parallel spins.", "Band gap (r²SCAN): none, so it is a metal. Its electrons could fill whole bands, but these overlap the next by at least 1.13 eV. The density of states at the Fermi level, averaged over about 0.1 eV, is 0.09 per eV per atom."]}, "run_times": {"this_calculation": ["r²SCAN single point, 4 runs (3 atoms): from 1 s (1,210 k-points, light settings) to 4 s (1,210 k-points, spin-polarised, light settings) on 4 vCPUs (Intel Xeon), summing to 9 s.", "r²SCAN relaxation, 2 runs (3 atoms): 4 s (1,584 k-points, 4 steps) and 17 s (8,379 k-points, 6 steps) on 4 vCPUs (Intel Xeon).", "r²SCAN single point with band energies (3 atoms, 1,584 k-points, bands at 500 k-points): 3 s on 4 vCPUs (Intel Xeon).", "Together these used 2.2 vCPU-minutes."]}}